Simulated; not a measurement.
{"material": "amorphous BeTiO₃ on Si", "family": "amorphous insulators on silicon, germanium and other cubic channels", "design": {"channel": "Si", "host": "Be", "guest": "Ti", "share": 0.5, "nitrogen": 0}, "what": "one periodic stack of amorphous BeTiO₃ and Si(001), with two interfaces", "formula": "Be26Ti26O94Si88", "method": "A stack is periodic, with two abrupt interfaces on Si(001), and has no native oxide, interlayer, hydrogen or fixed charge. The insulator has just enough extra anions to take the electrons of the faces' cut bonds. The insulator was melted and quenched between the faces by the learned potential PET-MAD, with every mass set to 25 u, under restraints that keep the channel whole, its back bonds free of anions, the anions apart and the film unpolarised. Then r²SCAN relaxed it for up to about eight steps at one k-point, with the channel's inner planes held, and lined up the two sides by the potentials at their atoms. The insulator's edges are medians over 6 cells of the glass alone, which PET-MAD quenched and r²SCAN relaxed. They are from PBE0 with 1/ε∞ of exact exchange, in one snapshot of PET-MAD's zero-point and 300 K vibrations. The channel's edges are HSE06's at r²SCAN's lattice, with the valence edge raised as spin–orbit coupling raises r²SCAN's. The code is our DFT code, but for the channel's lattice and spin–orbit shift and the glass's ε∞, which are VASP's.", "check_against_measurements": {"summary": "This method failed its check, against internal photoemission from one group on 12 channels and photoemission from seven groups on silicon. Between channels, a change in the insulator's conduction edge over the channel's valence edge was 0.68 eV off (root mean square), where 0.5 was allowed and predicting no change gives 0.70. A change of insulator was 0.69 eV off for electrons, against 0.64, and 0.87 for holes, against 0.92. Without silica, both were about twice as far off as predicting no change. Against internal photoemission, the conduction edges of insulators other than silica lay 0.5 eV too low on silicon, on average, and 0.5 eV too high on germanium. Barriers for holes were 0.7 eV too high on average, and Al₂O₃'s and HfO₂'s on silicon 0.9 to 2.3 eV too high. Nine of the alloy channels weren't compared, SiGe among them. The channel's gap, which the barrier for electrons subtracts, is unchecked, as are the density, the permittivity and the bonds.", "properties": {}}, "caveats": ["The potential feels no long-range field, and it sets where the ions near the interface end up, and so the interface's dipole. Melting eight pairs again in r²SCAN moved their mean barriers by up to 0.7 eV, and the standard errors leave that out.", "A stack has a gap if r²SCAN gives it over 0.3 eV at its one k-point. The others are averaged in, and the mean is unsound if they are the majority.", "By our own rule, a cell is partly crystallised if its cations' strongest Bragg peak is over half a perfect crystal's. Glassy ones have 0.15 to 0.4 of it, and some lie between.", "The hybrid's gaps of these glasses can miss those of real films by about 2 eV either way. Silica's is 9.9 eV against a measured 8.9 (Afanas'ev and Stesmans, 2000)."], "against_photoemission": "This very pair wasn't compared. In the check's TiO₂ on Si, the barrier for holes is 1.13 eV above one group's measured value. This design may miss by another amount.", "this_stack": {"electron_barrier_ev": null, "hole_barrier_ev": null, "r2scan_gap_at_one_k_point_ev": 0.06}, "mean_of_all_stacks": {"electron_barrier_ev": null, "hole_barrier_ev": null, "percent_with_a_gap": 20.0}, "partly_crystallised": false, "strongest_bragg_peak_of_the_cations": 0.148, "mean_atom_of_the_channel_faces": {"bonds_to_insulator_anions": 2.0, "bonds_to_insulator_cations": 0.0, "bonds_along_the_face": 0.0, "share_with_under_four_bonds": 0.0}, "largest_force_left_ev_angstrom": 0.085, "quench_ps": 15.0, "structure_from_learned_potential": {"lattice_angstrom": [[10.88, 0.0, 0.0], [0.0, 10.88, 0.0], [0.0, 0.0, 29.776]], "sites_fractional": [["Si", 0.9783, 0.9607, 0.4636], ["Si", 0.2762, 0.278, 0.4603], ["Si", 0.026, 0.5252, 0.4549], ["Si", 0.2316, 0.7322, 0.4619], ["Si", 0.5089, 0.0148, 0.4621], ["Si", 0.7211, 0.22, 0.4602], ["Si", 0.4878, 0.4815, 0.4527], ["Si", 0.7627, 0.7629, 0.4534], ["Si", 0.129, 0.3752, 0.4123], ["Si", 0.373, 0.1248, 0.4145], ["Si", 0.1251, 0.8713, 0.4138], ["Si", 0.374, 0.6292, 0.4127], ["Si", 0.6298, 0.3681, 0.4108], ["Si", 0.8769, 0.1184, 0.4172], ["Si", 0.6181, 0.8775, 0.4125], ["Si", 0.8782, 0.6258, 0.4092], ["Si", 0.9981, 0.2472, 0.3687], ["Si", 0.2481, 0.0002, 0.3679], ["Si", 0.0028, 0.7521, 0.3648], ["Si", 0.2518, 0.5012, 0.3658], ["Si", 0.4974, 0.2477, 0.3659], ["Si", 0.7504, 0.0006, 0.3673], ["Si", 0.4988, 0.751, 0.3662], ["Si", 0.7514, 0.4981, 0.3657], ["Si", 0.125, 0.125, 0.3197], ["Si", 0.375, 0.375, 0.3197], ["Si", 0.125, 0.625, 0.3197], ["Si", 0.375, 0.875, 0.3197], ["Si", 0.625, 0.125, 0.3197], ["Si", 0.875, 0.375, 0.3197], ["Si", 0.625, 0.625, 0.3197], ["Si", 0.875, 0.875, 0.3197], ["Si", 0.0, 0.0, 0.274], ["Si", 0.25, 0.25, 0.274], ["Si", 0.0, 0.5, 0.274], ["Si", 0.25, 0.75, 0.274], ["Si", 0.5, 0.0, 0.274], ["Si", 0.75, 0.25, 0.274], ["Si", 0.5, 0.5, 0.274], ["Si", 0.75, 0.75, 0.274], ["Si", 0.125, 0.375, 0.2284], ["Si", 0.375, 0.125, 0.2284], ["Si", 0.125, 0.875, 0.2284], ["Si", 0.375, 0.625, 0.2284], ["Si", 0.625, 0.375, 0.2284], ["Si", 0.875, 0.125, 0.2284], ["Si", 0.625, 0.875, 0.2284], ["Si", 0.875, 0.625, 0.2284], ["Si", 0.0, 0.25, 0.1827], ["Si", 0.25, 0.0, 0.1827], ["Si", 0.0, 0.75, 0.1827], ["Si", 0.25, 0.5, 0.1827], ["Si", 0.5, 0.25, 0.1827], ["Si", 0.75, 0.0, 0.1827], ["Si", 0.5, 0.75, 0.1827], ["Si", 0.75, 0.5, 0.1827], ["Si", 0.125, 0.125, 0.137], ["Si", 0.375, 0.375, 0.137], ["Si", 0.125, 0.625, 0.137], ["Si", 0.375, 0.875, 0.137], ["Si", 0.625, 0.125, 0.137], ["Si", 0.875, 0.375, 0.137], ["Si", 0.625, 0.625, 0.137], ["Si", 0.875, 0.875, 0.137], ["Si", 0.9992, 0.0005, 0.0921], ["Si", 0.2524, 0.249, 0.09], ["Si", 0.0042, 0.4956, 0.0932], ["Si", 0.247, 0.7534, 0.0915], ["Si", 0.4982, 0.0002, 0.0905], ["Si", 0.7437, 0.2566, 0.0929], ["Si", 0.5, 0.5013, 0.0898], ["Si", 0.7459, 0.7512, 0.0913], ["Si", 0.1291, 0.3757, 0.0454], ["Si", 0.3773, 0.1276, 0.0425], ["Si", 0.1246, 0.8822, 0.0448], ["Si", 0.3708, 0.6265, 0.0465], ["Si", 0.6297, 0.383, 0.0427], ["Si", 0.8626, 0.1213, 0.0516], ["Si", 0.6197, 0.8713, 0.0445], ["Si", 0.8773, 0.623, 0.0509], ["Si", 0.9755, 0.2593, 0.0103], ["Si", 0.2721, 0.9798, 0.9977], ["Si", 0.0119, 0.7318, 0.0063], ["Si", 0.226, 0.5294, 0.9999], ["Si", 0.5301, 0.2324, 0.9996], ["Si", 0.7284, 0.016, 0.0019], ["Si", 0.4735, 0.765, 0.9993], ["Si", 0.7915, 0.4824, 0.0002], ["O", 0.435, 0.0711, 0.7496], ["O", 0.9593, 0.9717, 0.9009], ["O", 0.4946, 0.2971, 0.9519], ["Ti", 0.919, 0.1312, 0.7051], ["Be", 0.995, 0.5858, 0.7132], ["O", 0.3847, 0.3806, 0.4674], ["Ti", 0.2392, 0.331, 0.5678], ["O", 0.0268, 0.9733, 0.5139], ["O", 0.8315, 0.3265, 0.5903], ["Ti", 0.976, 0.8654, 0.8061], ["O", 0.9669, 0.4617, 0.4995], ["O", 0.7604, 0.2798, 0.5071], ["O", 0.0634, 0.3248, 0.5753], ["O", 0.4201, 0.222, 0.8639], ["O", 0.0093, 0.9686, 0.7034], ["O", 0.8855, 0.121, 0.5598], ["O", 0.2306, 0.1631, 0.8082], ["Be", 0.1499, 0.9778, 0.692], ["Be", 0.8059, 0.2306, 0.5506], ["O", 0.9818, 0.0346, 0.8098], ["Ti", 0.2563, 0.8067, 0.8223], ["Ti", 0.3919, 0.4314, 0.7322], ["O", 0.6891, 0.9443, 0.6649], ["O", 0.6942, 0.6777, 0.7801], ["O", 0.6338, 0.2119, 0.7939], ["O", 0.3382, 0.2744, 0.7039], ["Be", 0.1656, 0.6049, 0.746], ["O", 0.0824, 0.3629, 0.8181], ["Ti", 0.6938, 0.2815, 0.7435], ["Be", 0.8113, 0.2988, 0.8525], ["Ti", 0.7113, 0.0684, 0.8093], ["Ti", 0.4634, 0.6601, 0.8936], ["O", 0.4665, 0.4893, 0.8854], ["Ti", 0.9467, 0.7541, 0.6058], ["O", 0.2193, 0.0197, 0.9487], ["Ti", 0.7414, 0.7491, 0.8424], ["Ti", 0.2772, 0.3049, 0.8332], ["O", 0.0508, 0.1718, 0.8767], ["O", 0.6571, 0.693, 0.6825], ["Ti", 0.9242, 0.4524, 0.5575], ["O", 0.3317, 0.4762, 0.5594], ["O", 0.9152, 0.3658, 0.8847], ["O", 0.5247, 0.8329, 0.6164], ["Ti", 0.468, 0.955, 0.7899], ["Ti", 0.6814, 0.4367, 0.6039], ["Be", 0.8008, 0.979, 0.6324], ["O", 0.1008, 0.6973, 0.7042], ["Ti", 0.0623, 0.6112, 0.8296], ["O", 0.3039, 0.9276, 0.5823], ["O", 0.0225, 0.1743, 0.9693], ["O", 0.8304, 0.3521, 0.8], ["O", 0.5651, 0.0276, 0.8404], ["Be", 0.6726, 0.579, 0.517], ["O", 0.1156, 0.63, 0.9943], ["O", 0.2019, 0.3495, 0.8862], ["Be", 0.9574, 0.9961, 0.5581], ["Ti", 0.0726, 0.0767, 0.9248], ["O", 0.2705, 0.4997, 0.9503], ["O", 0.6009, 0.4274, 0.7402], ["O", 0.2148, 0.0735, 0.7201], ["Ti", 0.4626, 0.2533, 0.6482], ["Ti", 0.99, 0.18, 0.6058], ["O", 0.7909, 0.104, 0.7431], ["O", 0.1032, 0.7892, 0.6119], ["O", 0.2284, 0.8931, 0.6629], ["O", 0.7131, 0.6951, 0.4971], ["O", 0.8897, 0.6612, 0.8219], ["O", 0.4577, 0.6165, 0.7337], ["O", 0.5321, 0.5346, 0.5915], ["Be", 0.049, 0.3215, 0.8704], ["Be", 0.8094, 0.4204, 0.9102], ["O", 0.0777, 0.0403, 0.5983], ["O", 0.7703, 0.5021, 0.65], ["O", 0.4841, 0.8578, 0.6977], ["O", 0.4495, 0.4359, 0.666], ["O", 0.3505, 0.9694, 0.8383], ["Be", 0.9809, 0.8136, 0.7063], ["O", 0.0323, 0.5392, 0.7642], ["O", 0.436, 0.0739, 0.6634], ["O", 0.5924, 0.2929, 0.6134], ["Be", 0.1968, 0.4782, 0.908], ["O", 0.0825, 0.7816, 0.846], ["O", 0.844, 0.3167, 0.7116], ["O", 0.3421, 0.2439, 0.6046], ["O", 0.0291, 0.2111, 0.7499], ["O", 0.8699, 0.9027, 0.5924], ["O", 0.6166, 0.1168, 0.4731], ["O", 0.9586, 0.5947, 0.5831], ["Be", 0.171, 0.9239, 0.6055], ["O", 0.2084, 0.6528, 0.7944], ["O", 0.2841, 0.7868, 0.5074], ["Ti", 0.3699, 0.5342, 0.6238], ["Be", 0.1858, 0.7454, 0.6589], ["Ti", 0.5872, 0.0247, 0.7069], ["Be", 0.3444, 0.8962, 0.5311], ["Be", 0.5993, 0.817, 0.6622], ["O", 0.2384, 0.2548, 0.5129], ["O", 0.879, 0.3627, 0.9907], ["O", 0.219, 0.435, 0.6299], ["O", 0.7989, 0.7594, 0.9002], ["O", 0.1451, 0.9047, 0.7821], ["O", 0.9358, 0.7597, 0.9603], ["O", 0.7483, 0.507, 0.5521], ["O", 0.3839, 0.81, 0.7763], ["Ti", 0.5259, 0.3389, 0.8943], ["Be", 0.3451, 0.1269, 0.7133], ["O", 0.3259, 0.732, 0.8724], ["O", 0.1017, 0.5583, 0.8824], ["O", 0.8626, 0.8659, 0.4684], ["O", 0.8099, 0.1483, 0.8512], ["O", 0.5407, 0.5243, 0.5033], ["Ti", 0.6257, 0.5978, 0.7332], ["Be", 0.7902, 0.6427, 0.6744], ["O", 0.3748, 0.8743, 0.9881], ["O", 0.5982, 0.2, 0.6997], ["O", 0.7876, 0.9546, 0.9595], ["O", 0.6282, 0.1231, 0.9881], ["O", 0.8632, 0.1056, 0.6472], ["O", 0.8953, 0.7433, 0.6638], ["Be", 0.8628, 0.4408, 0.6857], ["Be", 0.4301, 0.7591, 0.7306], ["Ti", 0.9735, 0.3673, 0.7722], ["O", 0.0619, 0.2303, 0.6636], ["O", 0.1273, 0.6257, 0.4729], ["Be", 0.8446, 0.6709, 0.9356], ["O", 0.8382, 0.5782, 0.722], ["O", 0.6265, 0.9503, 0.7628], ["O", 0.3642, 0.394, 0.7915], ["O", 0.6932, 0.3547, 0.8873], ["Be", 0.9386, 0.0831, 0.8587], ["O", 0.5093, 0.7002, 0.9519], ["Be", 0.4358, 0.0786, 0.8561], ["Ti", 0.1518, 0.3691, 0.678], ["Ti", 0.3973, 0.9127, 0.6348], ["O", 0.4447, 0.9685, 0.5069], ["Be", 0.8682, 0.8778, 0.9281], ["O", 0.9214, 0.7904, 0.7538], ["Be", 0.8426, 0.6687, 0.767], ["Ti", 0.1287, 0.0776, 0.7743], ["O", 0.7978, 0.898, 0.8257], ["O", 0.5799, 0.7237, 0.8586], ["Be", 0.4654, 0.5079, 0.5464], ["O", 0.0101, 0.4629, 0.6841], ["O", 0.3111, 0.6721, 0.6456], ["O", 0.2356, 0.4879, 0.7217], ["O", 0.7951, 0.5359, 0.9465]]}, "structure_after_r2scan": {"lattice_angstrom": [[10.88, 0.0, 0.0], [0.0, 10.88, 0.0], [0.0, 0.0, 29.776]], "sites_fractional": [["Si", 0.9789, 0.964, 0.4614], ["Si", 0.2762, 0.2806, 0.4586], ["Si", 0.0257, 0.5267, 0.4532], ["Si", 0.2317, 0.7316, 0.4599], ["Si", 0.5099, 0.0158, 0.4592], ["Si", 0.7213, 0.2208, 0.4584], ["Si", 0.4889, 0.4814, 0.4499], ["Si", 0.7636, 0.7663, 0.4521], ["Si", 0.1278, 0.3757, 0.4116], ["Si", 0.3712, 0.1254, 0.4137], ["Si", 0.1254, 0.8721, 0.413], ["Si", 0.3746, 0.6297, 0.4117], ["Si", 0.6313, 0.3684, 0.4094], ["Si", 0.8775, 0.1201, 0.4164], ["Si", 0.6189, 0.8781, 0.4111], ["Si", 0.8769, 0.6263, 0.4089], ["Si", 0.9981, 0.2474, 0.3679], ["Si", 0.2482, 1.0, 0.367], ["Si", 0.0026, 0.7519, 0.3646], ["Si", 0.252, 0.5013, 0.3654], ["Si", 0.497, 0.2478, 0.3655], ["Si", 0.7511, 0.0013, 0.3667], ["Si", 0.4995, 0.7513, 0.3654], ["Si", 0.752, 0.4988, 0.3649], ["Si", 0.125, 0.125, 0.3197], ["Si", 0.375, 0.375, 0.3197], ["Si", 0.125, 0.625, 0.3197], ["Si", 0.375, 0.875, 0.3197], ["Si", 0.625, 0.125, 0.3197], ["Si", 0.875, 0.375, 0.3197], ["Si", 0.625, 0.625, 0.3197], ["Si", 0.875, 0.875, 0.3197], ["Si", 0.0, 0.0, 0.274], ["Si", 0.25, 0.25, 0.274], ["Si", 0.0, 0.5, 0.274], ["Si", 0.25, 0.75, 0.274], ["Si", 0.5, 0.0, 0.274], ["Si", 0.75, 0.25, 0.274], ["Si", 0.5, 0.5, 0.274], ["Si", 0.75, 0.75, 0.274], ["Si", 0.125, 0.375, 0.2284], ["Si", 0.375, 0.125, 0.2284], ["Si", 0.125, 0.875, 0.2284], ["Si", 0.375, 0.625, 0.2284], ["Si", 0.625, 0.375, 0.2284], ["Si", 0.875, 0.125, 0.2284], ["Si", 0.625, 0.875, 0.2284], ["Si", 0.875, 0.625, 0.2284], ["Si", 0.0, 0.25, 0.1827], ["Si", 0.25, 0.0, 0.1827], ["Si", 0.0, 0.75, 0.1827], ["Si", 0.25, 0.5, 0.1827], ["Si", 0.5, 0.25, 0.1827], ["Si", 0.75, 0.0, 0.1827], ["Si", 0.5, 0.75, 0.1827], ["Si", 0.75, 0.5, 0.1827], ["Si", 0.125, 0.125, 0.137], ["Si", 0.375, 0.375, 0.137], ["Si", 0.125, 0.625, 0.137], ["Si", 0.375, 0.875, 0.137], ["Si", 0.625, 0.125, 0.137], ["Si", 0.875, 0.375, 0.137], ["Si", 0.625, 0.625, 0.137], ["Si", 0.875, 0.875, 0.137], ["Si", 0.9999, 0.0015, 0.0909], ["Si", 0.2503, 0.2491, 0.0892], ["Si", 0.0041, 0.4953, 0.0932], ["Si", 0.2489, 0.7522, 0.0911], ["Si", 0.4999, 0.998, 0.0899], ["Si", 0.7477, 0.2543, 0.0923], ["Si", 0.5002, 0.5015, 0.0898], ["Si", 0.7461, 0.751, 0.0907], ["Si", 0.1242, 0.3761, 0.0437], ["Si", 0.3782, 0.1266, 0.0423], ["Si", 0.1281, 0.8825, 0.044], ["Si", 0.3711, 0.6249, 0.0448], ["Si", 0.6325, 0.3837, 0.0432], ["Si", 0.8649, 0.1217, 0.0481], ["Si", 0.6215, 0.87, 0.0421], ["Si", 0.8811, 0.6246, 0.0504], ["Si", 0.9713, 0.2636, 0.0055], ["Si", 0.277, 0.9785, 0.9965], ["Si", 0.0178, 0.7319, 0.0055], ["Si", 0.2246, 0.5274, 0.999], ["Si", 0.5335, 0.2311, 0.0013], ["Si", 0.7291, 0.0161, 0.999], ["Si", 0.4733, 0.7627, 0.997], ["Si", 0.7918, 0.4864, 0.0], ["O", 0.4416, 0.0683, 0.7445], ["O", 0.9691, 0.9807, 0.8995], ["O", 0.4951, 0.3008, 0.9542], ["Ti", 0.937, 0.1394, 0.7049], ["Be", 0.0009, 0.6012, 0.7062], ["O", 0.3872, 0.3802, 0.4651], ["Ti", 0.2417, 0.3405, 0.5661], ["O", 0.0289, 0.9801, 0.5116], ["O", 0.8325, 0.3354, 0.5883], ["Ti", 0.9913, 0.8657, 0.803], ["O", 0.9659, 0.4623, 0.4981], ["O", 0.7593, 0.2803, 0.5057], ["O", 0.0668, 0.3355, 0.5759], ["O", 0.4502, 0.2152, 0.8643], ["O", 0.0188, 0.9749, 0.7016], ["O", 0.8945, 0.1322, 0.5594], ["O", 0.2548, 0.1913, 0.8041], ["Be", 0.1614, 0.9889, 0.694], ["Be", 0.8098, 0.2379, 0.5491], ["O", 0.9906, 0.0357, 0.8087], ["Ti", 0.2632, 0.8023, 0.8183], ["Ti", 0.407, 0.4403, 0.7281], ["O", 0.7002, 0.948, 0.6619], ["O", 0.7051, 0.6843, 0.7767], ["O", 0.6382, 0.2078, 0.7909], ["O", 0.3733, 0.2764, 0.7046], ["Be", 0.1706, 0.6038, 0.7415], ["O", 0.0646, 0.4064, 0.8196], ["Ti", 0.704, 0.2849, 0.7431], ["Be", 0.8197, 0.3031, 0.8549], ["Ti", 0.7252, 0.0681, 0.8062], ["Ti", 0.4741, 0.651, 0.8907], ["O", 0.4682, 0.4763, 0.8811], ["Ti", 0.9567, 0.7656, 0.6032], ["O", 0.2251, 0.026, 0.9476], ["Ti", 0.7571, 0.7455, 0.8406], ["Ti", 0.3259, 0.3136, 0.835], ["O", 0.066, 0.1758, 0.87], ["O", 0.6637, 0.7002, 0.6795], ["Ti", 0.9239, 0.4636, 0.5559], ["O", 0.3367, 0.482, 0.556], ["O", 0.9278, 0.3636, 0.8863], ["O", 0.5406, 0.833, 0.6113], ["Ti", 0.4794, 0.9548, 0.7861], ["Ti", 0.6826, 0.4412, 0.6016], ["Be", 0.8119, 0.9878, 0.6315], ["O", 0.1127, 0.7072, 0.6998], ["Ti", 0.0732, 0.5961, 0.8267], ["O", 0.3107, 0.9281, 0.5797], ["O", 0.028, 0.1884, 0.9631], ["O", 0.8246, 0.3562, 0.8004], ["O", 0.5821, 0.0175, 0.8374], ["Be", 0.672, 0.5843, 0.5149], ["O", 0.1181, 0.6307, 0.9891], ["O", 0.2165, 0.3556, 0.8788], ["Be", 0.965, 0.0073, 0.5562], ["Ti", 0.0846, 0.0865, 0.9215], ["O", 0.2729, 0.4881, 0.9504], ["O", 0.6102, 0.4311, 0.7359], ["O", 0.2145, 0.0923, 0.7227], ["Ti", 0.4651, 0.2476, 0.6453], ["Ti", 0.9979, 0.1897, 0.6054], ["O", 0.8133, 0.1164, 0.7441], ["O", 0.1127, 0.8008, 0.6102], ["O", 0.2356, 0.9116, 0.6611], ["O", 0.711, 0.702, 0.4961], ["O", 0.9004, 0.6549, 0.8182], ["O", 0.4682, 0.6212, 0.7294], ["O", 0.5354, 0.5431, 0.5877], ["Be", 0.0594, 0.3275, 0.8671], ["Be", 0.8311, 0.4069, 0.9195], ["O", 0.0886, 0.0539, 0.5968], ["O", 0.7701, 0.5112, 0.647], ["O", 0.4918, 0.8601, 0.6927], ["O", 0.4498, 0.4478, 0.6618], ["O", 0.3639, 0.9764, 0.834], ["Be", 0.9912, 0.8218, 0.7035], ["O", 0.0369, 0.5406, 0.7542], ["O", 0.4665, 0.0706, 0.6508], ["O", 0.5922, 0.2996, 0.611], ["Be", 0.209, 0.4783, 0.906], ["O", 0.0941, 0.7815, 0.8418], ["O", 0.8566, 0.3343, 0.7122], ["O", 0.338, 0.2513, 0.6048], ["O", 0.0362, 0.2239, 0.7551], ["O", 0.8802, 0.9146, 0.5912], ["O", 0.617, 0.1176, 0.4704], ["O", 0.9613, 0.6116, 0.5774], ["Be", 0.1815, 0.9369, 0.606], ["O", 0.2141, 0.6493, 0.79], ["O", 0.2842, 0.7867, 0.5055], ["Ti", 0.3775, 0.5475, 0.6207], ["Be", 0.1967, 0.761, 0.6565], ["Ti", 0.5911, 0.0302, 0.7009], ["Be", 0.3469, 0.8956, 0.5282], ["Be", 0.6097, 0.8222, 0.6588], ["O", 0.2373, 0.262, 0.5118], ["O", 0.8715, 0.3626, 0.9811], ["O", 0.2224, 0.4567, 0.625], ["O", 0.814, 0.7633, 0.8974], ["O", 0.1587, 0.9151, 0.7805], ["O", 0.9389, 0.7679, 0.9604], ["O", 0.7496, 0.5125, 0.5495], ["O", 0.3939, 0.8114, 0.772], ["Ti", 0.543, 0.3356, 0.8983], ["Be", 0.341, 0.1518, 0.7261], ["O", 0.3445, 0.7301, 0.8662], ["O", 0.1216, 0.5679, 0.8811], ["O", 0.8644, 0.8683, 0.467], ["O", 0.8192, 0.1519, 0.8488], ["O", 0.5437, 0.5258, 0.5001], ["Ti", 0.6379, 0.6029, 0.7303], ["Be", 0.795, 0.6514, 0.6708], ["O", 0.377, 0.8726, 0.9831], ["O", 0.6179, 0.1989, 0.6974], ["O", 0.7867, 0.9602, 0.9549], ["O", 0.6286, 0.1235, 0.985], ["O", 0.8734, 0.1142, 0.6475], ["O", 0.9041, 0.7488, 0.6613], ["Be", 0.8626, 0.4557, 0.6837], ["Be", 0.4386, 0.7625, 0.7257], ["Ti", 0.9672, 0.3766, 0.7716], ["O", 0.0652, 0.2465, 0.6648], ["O", 0.127, 0.6259, 0.4715], ["Be", 0.8488, 0.6774, 0.9359], ["O", 0.8401, 0.5854, 0.7182], ["O", 0.6368, 0.9587, 0.7576], ["O", 0.3849, 0.4054, 0.7879], ["O", 0.7083, 0.3503, 0.893], ["Be", 0.9477, 0.0868, 0.857], ["O", 0.5094, 0.6952, 0.9491], ["Be", 0.4577, 0.0711, 0.8547], ["Ti", 0.1426, 0.399, 0.6722], ["Ti", 0.4102, 0.9063, 0.6299], ["O", 0.4461, 0.9683, 0.504], ["Be", 0.8775, 0.8846, 0.9272], ["O", 0.9349, 0.7903, 0.7507], ["Be", 0.8529, 0.6719, 0.7642], ["Ti", 0.139, 0.093, 0.7798], ["O", 0.8106, 0.8953, 0.8215], ["O", 0.5974, 0.7057, 0.8573], ["Be", 0.4686, 0.5137, 0.543], ["O", 0.0043, 0.49, 0.671], ["O", 0.3255, 0.6944, 0.6419], ["O", 0.2405, 0.4879, 0.7164], ["O", 0.7971, 0.545, 0.947]]}, "definitions": "The barrier for holes is the channel's valence edge less the insulator's, and that for electrons is the insulator's conduction edge less the channel's. By our own rule, the glass's valence edge passes over one filled level for every 20 anions, which in oxides usually puts it 0.2 to 0.7 eV under the highest, and with nitrogen can put it further. Its conduction edge passes over up to as many empty levels that are spread over fewer than ten atoms.", "notes_on_the_results": {"why_null": "Most of this design's stacks have no gap, so charge can cross their interfaces and pin the line-up. The mean barriers are left null, as are those of each stack with no gap."}, "run_times": ["r²SCAN and HSE06 on the channel's crystal in our DFT code (8 atoms): 26 s on 16 vCPUs (Intel Xeon).", "melt, quench and vibrations of the glass with PET-MAD, 6 runs (120 atoms): 2,001 to 2,997 s each on 4 vCPUs (AMD EPYC, Intel Xeon).", "r²SCAN relaxation of the glass in our DFT code, 6 runs (120 atoms): 255 to 1,014 s each on 16 vCPUs (AMD EPYC, Intel Xeon).", "levels of the glass in our DFT code, once with HSE06 and twice with dielectric-dependent PBE0, 6 runs (120 atoms): 254 to 688 s each on 16 vCPUs (AMD EPYC, Intel Xeon).", "melt and quench of the insulator on the channel with PET-MAD, 10 runs (234 atoms): 1,028 to 6,361 s each on 16 vCPUs (AMD EPYC).", "r²SCAN relaxation of the stack in our DFT code, 10 runs (234 atoms): 130 to 381 s each on 16 vCPUs (AMD EPYC, Intel Xeon)."]}